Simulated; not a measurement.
{"property": "capture of carriers at a defect's level", "host": "wurtzite ZnO", "formula": "ZnO", "space_group": "P6_3mc", "defect": "Ag on a site of Zn next to an interstitial Li", "symbol": "Ag_Zn–Li_i", "level": "(+1/0)", "series": ["Capture at the levels of Ag_Zn–Li_i in wurtzite ZnO", "Capture at the (+1/0) level of Ag_Zn in wurtzite ZnO, alone and with a neighbouring defect", "Capture at the (+1/0) level of Li_i in wurtzite ZnO, alone and with a neighbouring defect"], "method": "Every value is calculated by DFT, and not measured, in our plane-wave PAW DFT code. Each is under its method's name: the screened hybrid HSE06; DD-r²SCAN, which is r²SCAN with a share of 1/ε∞ = 0.229 of unscreened exact exchange; the middle-range hybrid HISS; or plain r²SCAN, whose gap is too narrow. The cell has 140 sites, on r²SCAN's lattice, with one mean-value k-point and smooth cutoffs centred on 510 eV (HSE06 and HISS) and 540 eV (DD-r²SCAN and r²SCAN). Each charge's start came from a search of many sites, shapes and spins in r²SCAN and HSE06, on an earlier build. HSE06 relaxed those starts. To find two states that a downhill path joins, one charge's structure is then given the other charge and relaxed. Each method relaxed both states at those spins, and followed each along the line through the minima, with closed shells kept unpolarised. Lower electronic states were searched for at both minima's structures, and not at the other points. The points take a looser SCF tolerance than the default, which moved a test's energy by under 0.2 meV. Where the carrier leaves its orbital on the defect, the difference of the two curves is extended as a straight line. Levels have Kumagai and Oba's correction (Phys. Rev. B 89, 195205), and count from that method's own band edges. The ions beyond the cell are added, as a second vibration that a point charge displaces, to the relaxation energies, Huang–Rhys factors, light, barriers and cross-sections. Cross-sections follow Alkauskas, Yan and Van de Walle (Phys. Rev. B 90, 075202), on each method's anharmonic curves. All take HSE06's electron–phonon coupling with the bands within 26 meV of the edge, uncorrected for the cell's charge, and a point charge's Sommerfeld factor at HSE06's harmonic mean mass. That analysis is by our own code. There is no spin–orbit coupling, dispersion term, vibrational entropy or narrowing of the gap by vibrations.", "lab_check": {"result": "This kind missed most of the marks that were set before it was compared with measurements. Only its levels passed. The figures are HSE06's, mostly for Si, Ge and GaN, and no gate oxide or silicon nitride was checked.", "levels": "Passed in HSE06 and DD-r²SCAN, and missed in the other two. 55 of 57 were found, and missed by 0.13 eV on average (10% of the gap), and by up to 0.67. DD-r²SCAN's missed by 0.13, HISS's by 0.18 and r²SCAN's by 0.28. Differences within a host missed by 0.14 eV, which is 90% of their mean size, though those over 0.2 eV had the right sign in 93% of pairs. The only three in oxides (Ga₂O₃ and ZnO) were all about 0.4 eV too shallow (34 to 71% of their depth). HSE06's gaps of GaN and AlN are 8% too narrow, and the other hybrids' 5 to 16% too wide. Oxides' gaps may be further off.", "relaxation_energies": "Missed. 20 were too large by 0.17 eV on average (53% of the measured mean), as an offset and not a factor, and the other hybrids' were larger still. In GaN about 0.07 eV of that comes from how the measured ones are defined. Changes within a host were good to 28%, and those over 0.1 eV had the right sign in 96% of pairs. Ten phonon energies were 37% too low, largely as they leave out the ions beyond the cell.", "light": "Missed. All 16 energies were too low, by 0.45 eV on average (17%; DD-r²SCAN's missed by 12% and HISS's by 11%) and by up to 1.3 in ZnO, though changes over 0.2 eV within a host all had the right sign. Ten widths in GaN were within 11% on average, but their order was unreliable.", "cross_sections": "Missed badly. 30 of 44 got a value. The 16 that release under three times their relaxation energy were off by a median factor of 10, and by up to 10⁵. The other 14 were off by a median factor of about 6,000, and by up to 10¹⁰ or more, nearly all too low, as were all 7 at attractive centres.", "barriers": "Missed. The cross-sections' own had a value for only 11, which missed by 0.02 eV on average, or as much as their size. Of the 16 classical barriers on the curves, 8 were under 0.1 eV, and the rest were 0.12 to 2.3 eV. So a high barrier or a small cross-section here doesn't show that the real capture is slow."}, "known_error": "A random sample, of 69 levels of 25 defects, was repeated in HSE06 in a cell about twice as large, at one k-point. In gaps over 2 eV the levels moved by 0.3% of the gap on average, the relaxation energies by 1.5% of their mean and the barriers by 5% of theirs. In narrower gaps those were 1.3%, 7% and 27%, the last mostly in a few cases. Cross-sections typically moved under twofold, but at worst by over 10⁵ (in Ge). By the later, fuller set of those repeats, about one in nine distances between the minima, and one in seven Huang–Rhys factors, moved by 10% or more. Searching 26 crossings in all coordinates changed their barriers by about 20% of their mean, and lowered 5 by over 0.1 eV. In a small cell, VASP's HSE06 repeated 172 sums of the two relaxation energies to 0.3% of their mean in the wider gaps, and to 0.5% in the narrower. In one more it ended in another electronic state, and was 55% higher. A barrier that rests on an extended curve is rough. Searching 61 defects again, with three times the random moves, found a lower state at 7 of their 183 stable charges (4%).", "definitions": "Q is the mass-weighted distance along the straight line from the higher charge's minimum (x = 0) to the lower's (x = 1). A charge's relaxation energy is its energy at the other's structure above its own minimum. Its phonon energy is from the cell's curvature along Q about that minimum, and its Huang–Rhys factor counts the phonons in its relaxation. A barrier on the curves is the least classical energy at which the two states meet, with the carrier at its band's edge. Tunnelling or a crossing off the line can make a real activation energy far lower, and a repulsive centre's field adds to it. Marcus's is (released − λ)²/4λ, for the mean relaxation energy λ, where the two are within twofold. A capture is inverted if it releases more than the final charge's relaxation energy. Light's energies are vertical ones, between the level and that band's edge. They're given where they lie in the gap and both charges keep the carrier on the defect, and don't show that it glows. A width is at half height, for a Gaussian. It takes one vibration along the line for all those in the cell, and so is narrower than they would give wherever soft and stiff ones both take part. A cross-section is for direct capture by many phonons alone, into one final structure, and is the coefficient over √(3kT/m), with the density-of-states mass. It leaves out capture through excited or hydrogen-like states, other vibrations, Auger capture and light, so a real one can be far larger. The carrier is taken to be in its band, though many oxides trap holes by themselves. A host's atom between the sites, with an empty site beside it, has sometimes just swung aside by about 1 Å, with its bonds whole. A small v is a vacancy.", "band_gap_eV": {"HSE06": 2.54, "DD-r²SCAN": 3.35, "HISS": 3.46, "r²SCAN": 1.26}, "level_above_valence_band_eV": {"HSE06": 0.62, "DD-r²SCAN": 0.96, "HISS": 0.92, "r²SCAN": 0.03}, "distance_between_the_minima_u½Å": {"HSE06": 2.11, "DD-r²SCAN": 2.12, "HISS": 2.16, "r²SCAN": 1.69}, "longest_move_of_an_atom_Å": {"HSE06": 0.16, "DD-r²SCAN": 0.16, "HISS": 0.17, "r²SCAN": 0.12}, "part_of_each_relaxation_energy_from_ions_beyond_the_cell_eV": 0.21, "states": [{"charge": 1, "net_spin_μB": 1, "structure_in_HSE06": "One Li lies between the sites, with 3 O at 1.83 to 1.95 Å, 5 Zn at 2.41 to 2.59 Å and 1 Ag at 2.59 Å. One Ag lies 0.54 Å from a 4-fold site of Zn, with 4 O at 2.03 to 2.38 Å and 1 Li at 2.59 Å. Those two atoms are 2.59 Å apart.", "relaxation_is_a_rough_one_from_an_extended_curve_in": "r²SCAN", "relaxation_energy_eV": {"HSE06": 0.66, "DD-r²SCAN": 0.7, "HISS": 0.82, "r²SCAN": 0.4}, "phonon_energy_meV": {"HSE06": 31, "DD-r²SCAN": 33, "HISS": 36, "r²SCAN": 24}, "Huang_Rhys_factor": {"HSE06": 17.0, "DD-r²SCAN": 18.0, "HISS": 20.0, "r²SCAN": 11.0}}, {"charge": 0, "net_spin_μB": 0, "structure_in_HSE06": "One Li lies between the sites, with 3 O at 1.83 to 1.98 Å, 5 Zn at 2.41 to 2.65 Å and 1 Ag at 2.48 Å. One Ag lies 0.50 Å from a 4-fold site of Zn, with 4 O at 2.16 to 2.48 Å and 1 Li at 2.48 Å. Those two atoms are 2.48 Å apart.", "relaxation_energy_eV": {"HSE06": 0.75, "DD-r²SCAN": 0.79, "HISS": 0.9, "r²SCAN": 0.49}, "phonon_energy_meV": {"HSE06": 31, "DD-r²SCAN": 32, "HISS": 34, "r²SCAN": 28}, "Huang_Rhys_factor": {"HSE06": 20.0, "DD-r²SCAN": 21.0, "HISS": 23.0, "r²SCAN": 13.0}}], "electron_capture": {"reaction": "Ag_Zn–Li_i(+1) + e⁻ → Ag_Zn–Li_i(0)", "centre": "attractive", "energy_released_eV": {"HSE06": 1.93, "DD-r²SCAN": 2.39, "HISS": 2.54, "r²SCAN": 1.23}, "Marcus's_barrier_eV": {"HSE06": 0.53, "DD-r²SCAN": 0.9, "HISS": 0.81, "r²SCAN": 0.34}, "emitted_light_eV": {"HSE06": 1.18, "DD-r²SCAN": 1.6, "HISS": 1.63, "r²SCAN": 0.74}, "its_width_at_0_K_eV": {"HSE06": 0.43, "DD-r²SCAN": 0.44, "HISS": 0.47, "r²SCAN": 0.37}, "absorbed_light_that_frees_the_carrier_eV": {"DD-r²SCAN": 3.09, "HISS": 3.36}, "doubts_on_the_cross_section": "An attractive centre often captures much faster through its hydrogen-like states.", "direct_multiphonon_cross_section_at_300_K_cm²": {"HSE06": 3.8e-18, "DD-r²SCAN": 3.1e-21, "HISS": 6e-21, "r²SCAN": 6.4e-16}, "its_range_among_the_hybrids_in_decades": 3.1, "in_HSE06": {"coupling_eV_per_u½Å": 0.054, "coupling_taken_at": "Ag_Zn–Li_i(0)", "Sommerfeld_factor_at_300_K": 8.9, "coefficient_at_300_K_cm³_per_s": 8.8e-11, "cross_section_cm²": {"150 K": 7.3e-19, "450 K": 2e-17}, "its_activation_energy_near_300_K_eV": 0.1}}, "hole_capture": {"reaction": "Ag_Zn–Li_i(0) + h⁺ → Ag_Zn–Li_i(+1)", "centre": "neutral", "energy_released_eV": {"HSE06": 0.62, "DD-r²SCAN": 0.96, "HISS": 0.92, "r²SCAN": 0.03}, "barrier_rests_on_an_extended_curve_in": "DD-r²SCAN, HISS and r²SCAN", "barrier_on_the_curves_eV": {"HSE06": 0.0, "DD-r²SCAN": 0.03, "HISS": 0.0, "r²SCAN": 0.09}, "Marcus's_barrier_eV": {"HSE06": 0.0, "DD-r²SCAN": 0.01, "HISS": 0.0, "r²SCAN": 0.09}, "emitted_light_eV": {"DD-r²SCAN": 0.26, "HISS": 0.1}, "absorbed_light_that_frees_the_carrier_eV": {"HSE06": 1.37, "DD-r²SCAN": 1.75, "HISS": 1.83, "r²SCAN": 0.52}, "direct_multiphonon_cross_section_at_300_K_cm²": {"HSE06": 1.6e-14, "DD-r²SCAN": 8.9e-15, "HISS": 1.5e-14, "r²SCAN": 3e-16}, "its_range_among_the_hybrids_in_decades": 0.3, "in_HSE06": {"coupling_eV_per_u½Å": 0.032, "coupling_taken_at": "Ag_Zn–Li_i(+1)", "Sommerfeld_factor_at_300_K": 1.0, "coefficient_at_300_K_cm³_per_s": 1.5e-07, "cross_section_cm²": {"150 K": 2.7e-14, "450 K": 1.2e-14}, "its_activation_energy_near_300_K_eV": -0.02}}, "agreement_between_methods": {"the_level_lies": {"in the gap's lower half": "HSE06, DD-r²SCAN, HISS and r²SCAN"}, "the_lower_barrier_on_the_curves_is": {"the hole's": "HSE06, DD-r²SCAN, HISS and r²SCAN"}, "the_electron's_capture_is": {"inverted": "HSE06, DD-r²SCAN, HISS and r²SCAN"}, "the_hole's_capture_is": {"not inverted": "HSE06 and r²SCAN", "inverted": "DD-r²SCAN and HISS"}, "range_of_λ_among_the_hybrids_as_percent_of_its_mean": 21}, "atoms_in_HSE06": {"orbital_that_takes_the_carrier": "By Löwdin's projections at x = 0.5 and one k-point, which can make like atoms differ, it has 36% on Ag1 (mostly d), 17% on O4 (mostly p), 14% on O5 (mostly p), 8% on O2 (mostly p) and 7% on O1 (mostly p), and 2% on the half of the atoms that is furthest from the defect.", "bonds_and_near_distances_that_change_most_Å_from_+1_to_0": ["O5–Ag1 2.043 → 2.169", "O4–Ag1 2.033 → 2.156", "Li1–Ag1 2.594 → 2.478", "O2–Ag1 2.372 → 2.476", "O1–Ag1 2.383 → 2.472", "O5–Zn5 2.030 → 1.960"], "columns": "atom | place at x = 0, in Å from the defect's middle | move to x = 1, in Å | moments at x = 0 and 1, in μB | Bader charges likewise", "nearest_atoms": ["Li1 | 0.00 1.07 -0.73 | 0.00 -0.03 0.09 | 0.00 0.00 | 0.87 0.87", "Ag1 | 0.00 -1.07 0.73 | -0.01 0.04 -0.01 | 0.41 0.00 | 0.87 0.53", "O1 | -1.62 0.36 -0.27 | -0.07 0.09 -0.05 | 0.07 0.00 | -1.31 -1.34", "O2 | 1.62 0.35 -0.26 | 0.07 0.09 -0.06 | 0.08 0.00 | -1.30 -1.34", "O3 | 0.00 2.96 -0.24 | 0.00 0.01 0.00 | 0.00 0.00 | -1.35 -1.35", "O4 | 0.00 -2.74 -0.42 | 0.00 -0.13 0.03 | 0.17 0.00 | -1.17 -1.26", "O5 | 0.00 -0.54 2.70 | 0.00 -0.07 0.14 | 0.15 0.00 | -1.19 -1.27", "Zn1 | -1.74 2.21 0.50 | -0.02 0.03 -0.01 | 0.00 0.00 | 1.29 1.28", "Zn2 | 1.74 2.21 0.50 | 0.02 0.03 -0.01 | 0.00 0.00 | 1.29 1.28", "Zn3 | -1.72 0.26 -2.29 | 0.01 0.03 -0.01 | 0.00 0.00 | 1.29 1.28", "Zn4 | 1.71 0.26 -2.29 | -0.01 0.03 -0.01 | 0.00 0.00 | 1.29 1.28", "Zn5 | 0.00 -2.53 3.11 | 0.00 -0.03 -0.02 | 0.01 0.00 | 1.29 1.30"]}, "curves_in_HSE06": {"columns": "x | Q in u½Å | the cell's energy in eV above its own minimum, of Ag_Zn–Li_i(+1) | of Ag_Zn–Li_i(0). Brackets mark a point that the curve leaves out, as one charge's electrons are changing their state there or before it, and a dash one that wasn't obtained.", "points": ["-2.05 | -4.32 | 2.607 | (5.020)", "-1.53 | -3.23 | 1.411 | 3.531", "-1.03 | -2.17 | 0.615 | 2.282", "-0.53 | -1.12 | 0.155 | 1.284", "0.00 | 0.00 | 0.000 | 0.542", "0.25 | 0.53 | 0.032 | 0.302", "0.50 | 1.06 | 0.123 | 0.133", "0.75 | 1.58 | 0.267 | 0.033", "1.00 | 2.11 | 0.451 | 0.000", "1.52 | 3.20 | (0.870) | 0.134", "2.09 | 4.42 | – | 0.589", "2.70 | 5.71 | – | 1.387", "3.36 | 7.10 | – | 2.588"]}, "host_crystal": {"primitive_cell_Å": ["3.2354 0.0000 0.0000", "-1.6177 2.8020 0.0000", "0.0000 0.0000 5.2115"], "supercell_matrix": [[2, 4, -1], [1, -3, -1], [-4, -3, -1]], "nearest_image_Å": 12.4, "means_over_directions_in_r²SCAN": {"optical_permittivity": 4.36, "static_permittivity": 9.08, "mean_longitudinal_optical_phonon_meV": 70}, "masses_of_one_band_and_valley_in_HSE06": {"electron": {"density_of_states": 0.25, "harmonic_mean": 0.25}, "hole": {"density_of_states": 1.7, "harmonic_mean": 0.7}}}, "run_times": ["HSE06 relaxation and search for lower electronic states in our DFT code, 3 runs (141 atoms): 22 to 34 s each on one H100.", "HSE06 in our DFT code: both charges' relaxations, the points of both curves, and the searches for lower electronic states (141 atoms): 170 s on one H100.", "HSE06 relaxation of the perfect supercell, and band edges in the primitive cell, in our DFT code (140 atoms): 13 s on one H200.", "HSE06 electron–phonon couplings with the band edges in our DFT code (141 atoms): 111 s on one H100.", "DD-r²SCAN in our DFT code: both charges' relaxations, the points of both curves, and the searches for lower electronic states (141 atoms): 195 s on one H100.", "DD-r²SCAN relaxation of the perfect supercell, and band edges in the primitive cell, in our DFT code (140 atoms): 17 s on one H200.", "HISS in our DFT code: both charges' relaxations, the points of both curves, and the searches for lower electronic states (141 atoms): 209 s on one H100.", "HISS relaxation of the perfect supercell, and band edges in the primitive cell, in our DFT code (140 atoms): 26 s on one H200.", "r²SCAN in our DFT code: both charges' relaxations, the points of both curves, and the searches for lower electronic states (141 atoms): 837 s on 32 vCPUs (AMD EPYC 9755).", "r²SCAN relaxation of the perfect supercell, and band edges in the primitive cell, in our DFT code (140 atoms): 12 s on 32 vCPUs (AMD EPYC)."]}